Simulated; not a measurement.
{"formula": "Cu2MgSiTe4", "space_group": "I-42m", "property": "point defect", "of": {"defect": "P on Si's site"}, "method": {"name": "r²SCAN+rVV10 supercell at one k-point, searched from several starting structures in PBEsol, corrected for its size, and set against HSE06's band edges", "program": "VASP 6.6.1, with our DFT code for the band edges and the permittivity, and pydefect 0.10.1 for the correction", "known_error": "Twenty donors' levels were 0.15 eV from measured ones on average, but the seven deeper than 0.1 eV were 0.4 off and the worst 1.4; formation energies were 0.5 eV off for Schottky and Frenkel pairs, nearly all in halides, and a like calculation of neutral oxygen vacancies was 0.8 eV off."}, "notes": ["Charges from +1 to −1 were calculated, in a supercell of 48 atoms whose images lie 11.3 Å apart. There, at one mean-value k-point, away from Γ, VASP relaxed ten defect structures with PBEsol, and then, with r²SCAN+rVV10, the best at each charge that the defect held. A relaxation stops, often at its first step in the second functional, once it is predicted to gain under 4 meV more in the first or 8 meV in the second, and that gain is counted. One that runs out of steps may have up to 50 meV left. The size correction (after Kumagai and Oba) uses a static permittivity of 10.5 to 11.1 by axis.", "Only the nearest neighbours are listed, so longer bonds may be left out.", "The remaining notes are on the crystal's structure and ground state.", "r²SCAN+rVV10 puts Cu's and Ag's filled d levels too high, so such a compound's gap is typically 0.6 to 1.1 eV too narrow, and can close.", "With spin–orbit coupling a gap in r²SCAN+rVV10 is usually too narrow, so it needn't be nearer the real one than the gap without."], "structure": {"cell": {"a": 6.11, "c": 11.741}, "sites": [["Cu", "4d", 0, 0.5, 0.25], ["Mg", "2a", 0, 0, 0], ["Si", "2b", 0, 0, 0.5], ["Te", "8i", 0.232, 0.232, 0.3667]], "relaxed_in": "r²SCAN+rVV10", "starting_structure": "a calculated one, made by putting other elements into a structure from the Materials Project or the Crystallography Open Database and relaxing it with the learned potential PET-OMat"}, "values": {"host_band_gap_eV": 1.56, "stable_charges": [1, 0, -1], "transition_levels": [{"charges": "+1/0", "above_valence_band_eV": 0.66, "below_conduction_band_eV": 0.9}, {"charges": "0/-1", "above_valence_band_eV": 1.11, "below_conduction_band_eV": 0.45}], "formation_energy_with_fermi_level_at_valence_band_top_eV": {"+1": 1.17, "0": 1.83, "-1": 2.94}, "formation_energy_with_fermi_level_in_mid_gap_eV": 1.83, "growth_for_these_energies": {"favours_the_defect": "most", "chemical_potentials_from_elements_at_0_K_eV": {"P": -0.49, "Si": -0.02}, "in_equilibrium_with": ["the phases into which the crystal would decompose, in its place", "solid Cu₄Si from our own calculations", "solid Si₂Te₃ from our own calculations", "solid Cu₃SiTe₄ from Alexandria", "solid CuSi₂P₃ from Alexandria"]}, "unpaired_electrons": {"+1": 0, "0": 1, "-1": 0}, "capture_of_a_carrier": {"charge_before": 1, "captures": "electron", "zero_phonon_line_eV": 0.9, "relaxation_energy_eV": 0.13, "mean_phonon_energy_meV": 19, "huang_rhys_factor": 6.8, "classical_barrier_to_nonradiative_capture_eV": 1.15, "emission_peak_if_radiative_eV": 0.77, "emission_width_at_300_K_eV": 0.2}}, "ground_state": {"method": "r²SCAN+rVV10", "program": "our DFT code", "energy_above_hull_meV_per_atom": 25, "magnetic_order": "none"}, "notes_on_the_results": {"notes": ["Aligned by the mean electrostatic potential, HSE06's valence-band top lies 0.45 eV below r²SCAN+rVV10's, and its conduction-band bottom 0.09 eV above r²SCAN+rVV10's, whose gap is 1.02 eV with the supercell's settings. These values leave out spin–orbit coupling, which narrows the ground state's gap by 0.15 eV. Unless it is said below, a deep level stays put while those edges move, so its depth changes by that edge's shift.", "At a charge of +1, it has 4 Te at 2.55 Å, where Si had 4 Te at 2.54 Å. At a charge of 0, with one unpaired electron and 67% of the atoms' spin on four Te and one P, it has 4 Te at 2.61 Å, where Si had 4 Te at 2.54 Å. At a charge of −1, it has 4 Te at 2.69 Å, where Si had 4 Te at 2.54 Å.", "These energies put the crystal 25 meV per atom above its competing phases of other formulas, which is within the functional's error, so it is taken as level with them, which narrows the chemical potentials' range or fixes them.", "At a charge of +1 the defect can capture an electron from the conduction-band bottom, which frees 0.90 eV. The atoms then move, by 2.2 amu^½ Å in mass-weighted distance, and give 0.13 eV to phonons, so the emission peaks at 0.77 eV. Of that relaxation, 0.02 eV is the correction for the cell's size, mostly for the ions' polarisation beyond it. The motion and its forces are only those within the cell. By the forces that set off that motion, the phonons' mean energy is 19 meV, and so the Huang–Rhys factor is 6.8. That makes the band 0.12 eV wide at half its height in the cold, and 0.20 eV at 300 K. The two states' parabolas cross 1.1 eV up, which is the classical barrier to capture without light. Any error in HSE06's gap passes into these energies. Stiff modes rule the phonons' mean energy, so the Huang–Rhys factor is a lower bound. In our tests in GaN, this method's emission peaks were 0.15 to 0.9 eV too low."]}, "run_times": {"this_property": ["Our DFT code, r²SCAN single point, 2 runs (8 atoms): 13 s (75 k-points) and 15 s (200 k-points) on 4 vCPUs (Intel Xeon).", "Our DFT code, r²SCAN single point with band energies, 3 runs (8 atoms): from 6 s (75 k-points, bands at 14 k-points) to 10 s (75 k-points, bands at 49 k-points) on 4 vCPUs, summing to 24 s.", "Our DFT code, HSE06 single point with band energies (8 atoms, 75 k-points, bands at 4 k-points): 74 s on 16 vCPUs (AMD EPYC).", "Our DFT code, r²SCAN DFPT Γ-point phonons, permittivity and Born charges with their ground state (8 atoms, 5×5×5 k-mesh, further k-points of its own for the field's response): 60 s on 16 vCPUs (AMD EPYC).", "pydefect, finite-size charge corrections, 11 runs: 1 to 3 s each on 4 vCPUs (AMD EPYC), summing to 19 s.", "Its runs, timed or not, include those on the perfect crystal, and any on an element, but not those behind its hull of competing phases."]}}